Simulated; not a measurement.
{"formula": "ScTaC2", "space_group": "R-3m", "property": "electric field gradients and quadrupole couplings", "method": {"name": "r²SCAN", "program": "dft", "known_error": "In our tests on 74 crystals, 83 quadrupole couplings of various elements lay typically 10% from the measured ones, and within 25% four times in five, though small ones can be far off."}, "notes": ["The gradients are for atoms at rest. Vzz is the tensor's principal value of largest size. A coupling is the size of eQVzz/h, for the isotope's tabulated quadrupole moment Q (Stone, IAEA, INDC(NDS)-0833, 2021).", "Spin–orbit coupling is left out, which can move the gradients at and beside Ta. In our tests it moved some heavy elements' by next to nothing, and Bi's in Bi₂Se₃ by over half."], "caution": "Some of these results are doubtful; see the notes after them.", "structure": {"cell": {"a": 3.194, "c": 15.89}, "sites": [["Sc", "3a", 0, 0, 0], ["Ta", "3b", 0, 0, 0.5], ["C", "6c", 0, 0, 0.2446]], "relaxed_in": "r²SCAN", "starting_structure": "a calculated one from the Open Quantum Materials Database"}, "values": {"sites": {"Sc": {"Vzz_1e21_V_per_m2": 0.39, "asymmetry": 0.0, "Vzz_axis": "along c", "isotope": "45Sc", "quadrupole_coupling_size_MHz": 2.05, "highest_NQR_line_MHz": 0.44}, "Ta": {"Vzz_1e21_V_per_m2": -7.07, "asymmetry": 0.0, "isotope": "181Ta", "quadrupole_coupling_size_MHz": 542, "highest_NQR_line_MHz": 116}, "C": {"Vzz_1e21_V_per_m2": -0.02}}}, "ground_state": {"method": "r²SCAN", "program": "dft", "energy_above_hull_meV_per_atom": 0, "magnetic_order": "none"}, "notes_on_the_results": {"notes": ["At Ta and C, a coarser mesh of k-points may change the gradient by up to a quarter, or by 0.04 × 10²¹ V/m² where it is small.", "At C the asymmetry comes out as 0.00. Only Vzz is given as a value, and it shows only that the gradient is near zero, since in a metal so small a one may be mostly the k-mesh's noise."]}, "run_times": {"this_property": ["r²SCAN single point with electric field gradients (4 atoms, 23,328 k-points): 13 s on 16 vCPUs (AMD EPYC).", "r²SCAN single point with electric field gradients (4 atoms, 8,788 k-points): 27 s on 4 vCPUs (AMD EPYC).", "Together these used 5.3 vCPU-minutes."]}}